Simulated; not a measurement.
{"formula": "MnFeSi2", "space_group": "P4/mmm", "property": "magnetic moments under pressure", "method": {"name": "r²SCAN, from cells of slightly less and more volume with the shape and atoms relaxed, at 0 K", "program": "dft", "known_error": "In our tests of r²SCAN on three strongly magnetic metals, the net moment's fall with pressure was within 12% of the measured one in two of them, but three times too small in YFe₂, and in 29 crystals whose d ln m/d ln V was 1 or more, another meta-GGA found no magnetic order in half, and typically differed by a factor of two in the rest."}, "notes": ["The remaining notes are on the crystal's structure and ground state.", "r²SCAN puts the magnetic metals Cr, Fe and Co too low in energy beside many of their compounds, so one that has been made can seem unstable, most of all where that element is among its competing phases.", "r²SCAN can give a metal moments that are too large, or that the real one lacks, and can choose the wrong order."], "caution": "The crystal's structure or ground state is in some doubt; see the notes after the results.", "values": {"log_moment_slope_with_log_volume": 8.47, "hydrostatic_bulk_modulus_GPa": 234}, "structure": {"cell": {"a": 3.916, "c": 2.712}, "sites": [["Mn", "1a", 0, 0, 0], ["Fe", "1c", 0.5, 0.5, 0], ["Si", "2e", 0, 0.5, 0.5]], "relaxed_in": "r²SCAN", "starting_structure": "a calculated one from the Alexandria database"}, "ground_state": {"method": "r²SCAN", "program": "dft", "energy_above_hull_meV_per_atom": 119, "magnetic_order": "ferromagnetic"}, "notes_on_the_results": {"notes": ["With 2% less and more volume (steps of 0.02 in ln V), and the shape and atoms relaxed, in the same magnetic order, the pressure changes by +5.00 and −4.37 GPa, which is a bulk modulus of 234 GPa. Each 1% of volume changes a by 0.39% and c by 0.22%.", "The integral of the spin density's size, which is 0.30 μB per atom, changes by −14.89% when squeezed and by +19.00% when stretched, so d ln m/d ln V is 8.47. The net moment changes by −0.021 and +0.024 μB per formula unit.", "The remaining notes are on the crystal's structure and ground state.", "Another structure of this formula, one from the Materials Project in space group P2_1, lies 81 meV per atom below the crystal."]}, "run_times": {"this_property": ["r²SCAN relaxation in a fixed cell, 7 runs (4 atoms, 4,896 k-points, spin-polarised, 1 step): 8 to 14 s each on 16 vCPUs, summing to 73 s."]}}